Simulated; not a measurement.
{"material": "monolayer HfS₂ on TaN(110)", "family": "contacts to monolayer semiconductors", "design": {"channel": "HfS2", "contact": "TaN", "face": "(110)"}, "system": "monolayer HfS₂ on TaN(110)", "channel": "HfS₂", "contact": "TaN", "contact_structure": "rock salt", "contact_face": "(110)", "method": "One unstrained sheet on a slab of the contact, relaxed in r²SCAN+rVV10 by our DFT code, with 0.1 eV of Gaussian smearing, from a structure that the learned potential PET-MAD had chosen and relaxed. The free sheet's HSE06 band edges, with spin–orbit shifts from r²SCAN in VASP, are placed by the electrostatic potential at the sheet's innermost atoms. The values are the cells' weighted mean.", "check_against_measurements": {"summary": "Against published spectra of 18 monolayers on clean conductors (such as those of Bruix et al.), hole barriers were 0.20 eV off (root mean square, and 0.64 at worst), and the change from one channel to another 0.13 eV off, while three monolayer transistors' electron barriers (Xing et al. and Liu et al.) were 0.16 to 0.63 eV under the calculated ones. The change from one contact to another is much less sure: in those spectra it was 0.23 eV off, no better than predicting no change (0.20), and in devices, mostly of thicker flakes that were calculated as one sheet, it was 0.34 eV off against 0.42, a gain that rests on one laboratory's series, with only 5 of 14 large calculated changes measured at half their size or more. One more measured contact gave no result, as its relaxation didn't settle. A later comparison, with one spectrum each of MoSSe, WSSe, PtTe₂, phosphorene, arsenene and PbI₂ (such as that of Sakano et al.), was worse: their hole barriers were 0.38 eV off (0.73 for phosphorene), and a change of channel 0.41 eV, against 0.73 for predicting none. Beyond those, only the dichalcogenides of Mo and W, PtSe₂, InSe and GaSe were compared. The other properties, the metallic compounds and most of the other contacts weren't.", "properties": {"electron barrier": {"bar": "missed, with an error of 0.23 eV in a change of contact in spectra, against 0.20 for predicting no change, though it met the bar in devices and, over all the spectra, for a change of channel", "least_change_taken_as_resolved": "0.45 eV"}, "hole barrier": {"bar": "missed, with an error of 0.23 eV in a change of contact in spectra, against 0.20 for predicting no change, though it met the bar in devices and, over all the spectra, for a change of channel", "least_change_taken_as_resolved": "0.45 eV"}}, "failed": {"a barrier's change between two contacts, against spectra": "an error in a change of 0.23 eV, against a bar of 0.40 and 0.20 for predicting no change, though it beat that against devices"}}, "limits": "This is an ideal, clean and static contact to an undoped sheet, unlike a metal that is evaporated straight onto one. The free sheet's edges are moved rigidly, which leaves out the contact's screening of the gap and the mixing of their states. Barriers read from transistors can be far lower. Only pure Fe, Co and Ni have spin, and no charge density wave is looked for, though a contact's free top layer can relax into one. The sheet can shift one thin slab's work function by up to about 0.3 eV.", "caution": "Some of these results are doubtful; see the notes after them.", "definitions": "The electron barrier is the sheet's conduction edge less the Fermi level, and the hole barrier the Fermi level less its valence edge. The spacing is between the two facing planes of atoms. The work of separation parts the two without letting either relax.", "free_sheet": {"structure": "1T", "lattice_A": [3.633, 3.633], "ionisation_energy_eV": 6.946, "electron_affinity_eV": 4.893}, "values": {"electron_barrier_eV": 0.228, "hole_barrier_eV": 1.826, "work_function_of_slab_underside_eV": 4.321, "vacuum_level_change_on_adding_sheet_eV": 0.68, "rigid_work_of_separation_J_per_m2": 1.692, "spacing_between_outer_planes_A": 2.197}, "cells": [{"contact_thickness": "6 planes", "contact_strains": [0.0143, -0.0338], "area_A2": 80.02, "weight": 0.5, "values": {"electron_barrier_eV": 0.212, "hole_barrier_eV": 1.841, "work_function_of_slab_underside_eV": 4.113, "vacuum_level_change_on_adding_sheet_eV": 0.873, "rigid_work_of_separation_J_per_m2": 1.594, "spacing_between_outer_planes_A": 2.217}, "largest_force_eV_per_A": 0.035, "structure_from_learned_potential": {"cell_A": [[0.0, 6.293, 0.0], [-12.716, -3.146, 0.0], [0.0, 0.0, 27.092]], "symbols": ["Hf", "S", "S", "Hf", "S", "S", "Hf", "S", "S", "Hf", "S", "S", "Hf", "S", "S", "Hf", "S", "S", "Hf", "S", "S", "Ta", "Ta", "Ta", "Ta", "Ta", "Ta", "N", "N", "N", "N", "N", "N", "Ta", "Ta", "Ta", "Ta", "Ta", "Ta", "N", "N", "N", "N", "N", "N", "Ta", "Ta", "Ta", "Ta", "Ta", "Ta", "N", "N", "N", "N", "N", "N", "Ta", "Ta", "Ta", "Ta", "Ta", "Ta", "N", "N", "N", "N", "N", "N", "Ta", "Ta", "Ta", "Ta", "Ta", "Ta", "N", "N", "N", "N", "N", "N", "Ta", "Ta", "Ta", "Ta", "Ta", "Ta", "N", "N", "N", "N", "N", "N"], "positions_A": [[-20.238, 0.509, 18.546], [-20.303, 2.607, 19.949], [-18.327, 1.54, 17.165], [-16.633, 0.54, 18.719], [-16.679, 2.682, 20.024], [-14.831, 1.544, 17.278], [-18.502, 3.655, 18.54], [-18.494, 5.707, 20.01], [-16.712, 4.702, 16.945], [-13.034, 0.542, 18.723], [-12.99, 2.684, 20.026], [-11.339, 1.538, 17.171], [-14.835, 3.664, 18.591], [-14.835, 5.702, 20.092], [-12.96, 4.701, 16.945], [-9.43, 0.509, 18.548], [-9.364, 2.608, 19.95], [-7.753, 1.551, 16.959], [-11.166, 3.655, 18.542], [-11.174, 5.707, 20.014], [-9.203, 4.699, 16.958], [-0.016, 0.032, 14.725], [-4.239, 0.033, 14.727], [-8.503, -0.01, 14.831], [-0.011, 3.111, 14.762], [-4.241, 3.108, 14.76], [-8.46, 3.156, 14.829], [-6.359, 0.001, 14.819], [-10.622, -0.009, 14.854], [-2.127, 3.133, 14.865], [-6.345, 3.136, 14.852], [-10.609, 3.146, 14.818], [-2.127, 0.01, 14.841], [-10.597, 1.563, 13.494], [-2.117, 4.713, 13.505], [-6.357, -1.583, 13.493], [-10.585, -1.568, 13.479], [-2.117, 1.58, 13.473], [-6.366, 1.578, 13.476], [-4.241, 4.716, 13.188], [-8.481, -1.57, 13.221], [0.003, 1.58, 13.198], [-4.238, 1.578, 13.196], [-8.473, 1.577, 13.234], [0.004, 4.716, 13.186], [-8.478, 0.0, 11.586], [0.0, 3.146, 11.586], [-4.239, 3.146, 11.586], [-8.478, 3.146, 11.586], [0.0, 0.0, 11.586], [-4.239, 0.0, 11.586], [-2.119, 3.146, 11.865], [-6.358, 3.146, 11.865], [-10.597, 3.146, 11.865], [-2.119, 0.0, 11.865], [-6.358, 0.0, 11.865], [-10.597, 0.0, 11.865], [-6.358, -1.573, 10.306], [-10.597, -1.573, 10.306], [-2.119, 1.573, 10.306], [-6.358, 1.573, 10.306], [-10.597, 1.573, 10.306], [-2.119, 4.72, 10.306], [0.0, 1.573, 10.024], [-4.239, 1.573, 10.024], [-8.478, 1.573, 10.024], [0.0, 4.72, 10.024], [-4.239, 4.72, 10.024], [-8.478, -1.573, 10.024], [-4.239, 3.146, 8.418], [-8.478, 3.146, 8.418], [0.0, 0.0, 8.418], [-4.239, 0.0, 8.418], [-8.478, 0.0, 8.418], [0.0, 3.146, 8.418], [-10.597, 3.146, 8.693], [-2.119, 0.0, 8.693], [-6.358, 0.0, 8.693], [-10.597, 0.0, 8.693], [-2.119, 3.146, 8.693], [-6.358, 3.146, 8.693], [-2.119, 1.573, 7.19], [-6.358, 1.573, 7.19], [-10.597, 1.573, 7.19], [-2.119, 4.72, 7.19], [-6.358, -1.573, 7.19], [-10.597, -1.573, 7.19], [-8.478, 1.573, 7.0], [0.0, 4.72, 7.0], [-4.239, 4.72, 7.0], [-8.478, -1.573, 7.0], [0.0, 1.573, 7.0], [-4.239, 1.573, 7.0]]}, "structure_after_dft": {"cell_A": [[0.0, 6.293, 0.0], [-12.716, -3.146, 0.0], [0.0, 0.0, 27.092]], "symbols": ["Hf", "S", "S", "Hf", "S", "S", "Hf", "S", "S", "Hf", "S", "S", "Hf", "S", "S", "Hf", "S", "S", "Hf", "S", "S", "Ta", "Ta", "Ta", "Ta", "Ta", "Ta", "N", "N", "N", "N", "N", "N", "Ta", "Ta", "Ta", "Ta", "Ta", "Ta", "N", "N", "N", "N", "N", "N", "Ta", "Ta", "Ta", "Ta", "Ta", "Ta", "N", "N", "N", "N", "N", "N", "Ta", "Ta", "Ta", "Ta", "Ta", "Ta", "N", "N", "N", "N", "N", "N", "Ta", "Ta", "Ta", "Ta", "Ta", "Ta", "N", "N", "N", "N", "N", "N", "Ta", "Ta", "Ta", "Ta", "Ta", "Ta", "N", "N", "N", "N", "N", "N"], "positions_A": [[-20.219, 0.449, 18.494], [-20.295, 2.545, 19.908], [-18.245, 1.522, 17.134], [-16.632, 0.504, 18.749], [-16.66, 2.644, 20.026], [-14.813, 1.443, 17.314], [-18.497, 3.61, 18.52], [-18.5, 5.655, 20.002], [-16.696, 4.7, 16.983], [-13.006, 0.501, 18.758], [-12.987, 2.642, 20.034], [-11.384, 1.519, 17.154], [-14.819, 3.602, 18.542], [-14.824, 5.616, 20.079], [-12.948, 4.696, 16.98], [-9.423, 0.448, 18.508], [-9.338, 2.549, 19.913], [-7.717, 1.474, 16.953], [-11.147, 3.606, 18.531], [-11.142, 5.652, 20.014], [-9.224, 4.62, 16.958], [-0.123, 0.02, 14.784], [-4.124, 0.044, 14.792], [-8.594, -0.032, 14.855], [0.13, 3.15, 14.833], [-4.37, 3.124, 14.833], [-8.359, 3.151, 14.854], [-6.353, -0.001, 14.697], [-10.595, -0.025, 15.041], [-2.121, 3.143, 14.72], [-6.36, 3.124, 15.043], [-10.603, 3.146, 14.696], [-2.123, 0.025, 15.062], [-10.595, 1.5, 13.539], [-2.114, 4.787, 13.566], [-6.37, -1.646, 13.536], [-10.595, -1.522, 13.511], [-2.122, 1.526, 13.525], [-6.354, 1.627, 13.51], [-4.242, 4.711, 13.246], [-8.489, -1.565, 13.245], [-0.005, 1.582, 13.247], [-4.231, 1.577, 13.23], [-8.468, 1.584, 13.271], [0.003, 4.71, 13.225], [-8.478, 0.0, 11.588], [0.0, 3.146, 11.588], [-4.239, 3.146, 11.588], [-8.478, 3.146, 11.588], [0.0, 0.0, 11.588], [-4.239, 0.0, 11.588], [-2.119, 3.146, 11.856], [-6.358, 3.146, 11.856], [-10.597, 3.146, 11.856], [-2.119, 0.0, 11.856], [-6.358, 0.0, 11.856], [-10.597, 0.0, 11.856], [-6.358, -1.573, 10.315], [-10.597, -1.573, 10.315], [-2.119, 1.573, 10.315], [-6.358, 1.573, 10.315], [-10.597, 1.573, 10.315], [-2.119, 4.72, 10.315], [0.0, 1.573, 10.024], [-4.239, 1.573, 10.024], [-8.478, 1.573, 10.024], [0.0, 4.72, 10.024], [-4.239, 4.72, 10.024], [-8.478, -1.573, 10.024], [-4.239, 3.146, 8.366], [-8.478, 3.146, 8.366], [0.0, 0.0, 8.366], [-4.239, 0.0, 8.366], [-8.478, 0.0, 8.366], [0.0, 3.146, 8.366], [-10.597, 3.146, 8.714], [-2.119, 0.0, 8.714], [-6.358, 0.0, 8.714], [-10.597, 0.0, 8.714], [-2.119, 3.146, 8.714], [-6.358, 3.146, 8.714], [-2.119, 1.573, 7.204], [-6.358, 1.573, 7.204], [-10.597, 1.573, 7.204], [-2.119, 4.72, 7.204], [-6.358, -1.573, 7.204], [-10.597, -1.573, 7.204], [-8.478, 1.573, 6.939], [0.0, 4.72, 6.939], [-4.239, 4.72, 6.939], [-8.478, -1.573, 6.939], [0.0, 1.573, 6.939], [-4.239, 1.573, 6.939]]}}, {"contact_thickness": "7 planes", "contact_strains": [0.0143, -0.0338], "area_A2": 80.02, "weight": 0.5, "values": {"electron_barrier_eV": 0.243, "hole_barrier_eV": 1.81, "work_function_of_slab_underside_eV": 4.529, "vacuum_level_change_on_adding_sheet_eV": 0.488, "rigid_work_of_separation_J_per_m2": 1.789, "spacing_between_outer_planes_A": 2.176}, "largest_force_eV_per_A": 0.037, "structure_from_learned_potential": {"cell_A": [[0.0, 6.293, 0.0], [-12.716, -3.146, 0.0], [0.0, 0.0, 28.689]], "symbols": ["Hf", "S", "S", "Hf", "S", "S", "Hf", "S", "S", "Hf", "S", "S", "Hf", "S", "S", "Hf", "S", "S", "Hf", "S", "S", "Ta", "Ta", "Ta", "Ta", "Ta", "Ta", "N", "N", "N", "N", "N", "N", "Ta", "Ta", "Ta", "Ta", "Ta", "Ta", "N", "N", "N", "N", "N", "N", "Ta", "Ta", "Ta", "Ta", "Ta", "Ta", "N", "N", "N", "N", "N", "N", "Ta", "Ta", "Ta", "Ta", "Ta", "Ta", "N", "N", "N", "N", "N", "N", "Ta", "Ta", "Ta", "Ta", "Ta", "Ta", "N", "N", "N", "N", "N", "N", "Ta", "Ta", "Ta", "Ta", "Ta", "Ta", "N", "N", "N", "N", "N", "N", "Ta", "Ta", "Ta", "Ta", "Ta", "Ta", "N", "N", "N", "N", "N", "N"], "positions_A": [[-16.028, 0.513, 20.087], [-16.11, 2.609, 21.496], [-14.104, 1.541, 18.743], [-12.428, 0.528, 20.312], [-12.483, 2.676, 21.62], [-10.646, 1.542, 18.864], [-14.271, 3.642, 20.126], [-14.312, 5.704, 21.584], [-12.502, 4.701, 18.526], [-8.85, 0.526, 20.296], [-8.801, 2.666, 21.62], [-7.17, 1.538, 18.732], [-10.637, 3.664, 20.177], [-10.636, 5.696, 21.689], [-8.766, 4.699, 18.526], [-5.251, 0.511, 20.106], [-5.161, 2.61, 21.497], [-3.582, 1.558, 18.5], [-7.011, 3.644, 20.136], [-6.975, 5.71, 21.589], [-5.029, 4.709, 18.543], [0.0, 0.053, 16.319], [-4.252, -0.138, 16.526], [-8.511, -0.027, 16.36], [0.01, 3.09, 16.352], [-4.209, 3.316, 16.566], [-8.508, 3.176, 16.325], [-6.375, 0.025, 16.403], [-10.612, -0.01, 16.467], [-2.12, 3.108, 16.412], [-6.353, 3.118, 16.378], [-10.612, 3.154, 16.438], [-2.132, 0.034, 16.4], [-10.59, 1.567, 15.079], [-2.125, 4.719, 15.081], [-6.342, -1.571, 15.065], [-10.596, -1.566, 15.051], [-2.126, 1.574, 15.008], [-6.376, 1.57, 15.028], [-4.245, 4.713, 14.787], [-8.471, -1.565, 14.79], [0.004, 1.582, 14.772], [-4.242, 1.586, 14.927], [-8.479, 1.57, 14.77], [-0.004, 4.717, 14.779], [-8.478, 0.0, 13.156], [0.0, 3.146, 13.156], [-4.239, 3.146, 13.156], [-8.478, 3.146, 13.156], [0.0, 0.0, 13.156], [-4.239, 0.0, 13.156], [-2.119, 3.146, 13.473], [-6.358, 3.146, 13.473], [-10.597, 3.146, 13.473], [-2.119, 0.0, 13.473], [-6.358, 0.0, 13.473], [-10.597, 0.0, 13.473], [-6.358, -1.573, 11.926], [-10.597, -1.573, 11.926], [-2.119, 1.573, 11.926], [-6.358, 1.573, 11.926], [-10.597, 1.573, 11.926], [-2.119, 4.72, 11.926], [0.0, 1.573, 11.565], [-4.239, 1.573, 11.565], [-8.478, 1.573, 11.565], [0.0, 4.72, 11.565], [-4.239, 4.72, 11.565], [-8.478, -1.573, 11.565], [-4.239, 3.146, 10.064], [-8.478, 3.146, 10.064], [0.0, 0.0, 10.064], [-4.239, 0.0, 10.064], [-8.478, 0.0, 10.064], [0.0, 3.146, 10.064], [-10.597, 3.146, 10.201], [-2.119, 0.0, 10.201], [-6.358, 0.0, 10.201], [-10.597, 0.0, 10.201], [-2.119, 3.146, 10.201], [-6.358, 3.146, 10.201], [-2.119, 1.573, 8.446], [-6.358, 1.573, 8.446], [-10.597, 1.573, 8.446], [-2.119, 4.72, 8.446], [-6.358, -1.573, 8.446], [-10.597, -1.573, 8.446], [-8.478, 1.573, 8.597], [0.0, 4.72, 8.597], [-4.239, 4.72, 8.597], [-8.478, -1.573, 8.597], [0.0, 1.573, 8.597], [-4.239, 1.573, 8.597], [0.0, 0.0, 7.176], [-4.239, 0.0, 7.176], [-8.478, 0.0, 7.176], [0.0, 3.146, 7.176], [-4.239, 3.146, 7.176], [-8.478, 3.146, 7.176], [-6.358, 0.0, 7.0], [-10.597, 0.0, 7.0], [-2.119, 3.146, 7.0], [-6.358, 3.146, 7.0], [-10.597, 3.146, 7.0], [-2.119, 0.0, 7.0]]}, "structure_after_dft": {"cell_A": [[0.0, 6.293, 0.0], [-12.716, -3.146, 0.0], [0.0, 0.0, 28.689]], "symbols": ["Hf", "S", "S", "Hf", "S", "S", "Hf", "S", "S", "Hf", "S", "S", "Hf", "S", "S", "Hf", "S", "S", "Hf", "S", "S", "Ta", "Ta", "Ta", "Ta", "Ta", "Ta", "N", "N", "N", "N", "N", "N", "Ta", "Ta", "Ta", "Ta", "Ta", "Ta", "N", "N", "N", "N", "N", "N", "Ta", "Ta", "Ta", "Ta", "Ta", "Ta", "N", "N", "N", "N", "N", "N", "Ta", "Ta", "Ta", "Ta", "Ta", "Ta", "N", "N", "N", "N", "N", "N", "Ta", "Ta", "Ta", "Ta", "Ta", "Ta", "N", "N", "N", "N", "N", "N", "Ta", "Ta", "Ta", "Ta", "Ta", "Ta", "N", "N", "N", "N", "N", "N", "Ta", "Ta", "Ta", "Ta", "Ta", "Ta", "N", "N", "N", "N", "N", "N"], "positions_A": [[-16.048, 0.428, 20.049], [-16.163, 2.532, 21.429], [-14.064, 1.486, 18.731], [-12.447, 0.469, 20.36], [-12.489, 2.596, 21.653], [-10.704, 1.426, 18.873], [-14.254, 3.556, 20.128], [-14.365, 5.62, 21.572], [-12.523, 4.667, 18.573], [-8.894, 0.43, 20.276], [-8.832, 2.556, 21.609], [-7.293, 1.493, 18.648], [-10.642, 3.583, 20.115], [-10.66, 5.581, 21.683], [-8.808, 4.683, 18.537], [-5.294, 0.443, 20.032], [-5.211, 2.528, 21.422], [-3.554, 1.463, 18.504], [-7.104, 3.572, 20.088], [-6.98, 5.631, 21.541], [-5.054, 4.6, 18.522], [0.107, 0.076, 16.393], [-4.342, -0.09, 16.459], [-8.348, 0.092, 16.482], [-0.142, 3.092, 16.455], [-4.136, 3.208, 16.467], [-8.588, 3.118, 16.407], [-6.346, -0.016, 16.589], [-10.598, -0.005, 16.321], [-2.139, 3.12, 16.614], [-6.365, 3.146, 16.295], [-10.603, 3.166, 16.618], [-2.112, 0.0, 16.307], [-10.58, 1.619, 15.134], [-2.138, 4.662, 15.119], [-6.352, -1.532, 15.075], [-10.605, -1.602, 15.098], [-2.101, 1.611, 15.083], [-6.369, 1.522, 15.092], [-4.247, 4.723, 14.789], [-8.483, -1.576, 14.869], [0.01, 1.576, 14.791], [-4.228, 1.595, 14.891], [-8.476, 1.559, 14.782], [-0.002, 4.707, 14.847], [-8.478, 0.0, 13.153], [0.0, 3.146, 13.153], [-4.239, 3.146, 13.153], [-8.478, 3.146, 13.153], [0.0, 0.0, 13.153], [-4.239, 0.0, 13.153], [-2.119, 3.146, 13.47], [-6.358, 3.146, 13.47], [-10.597, 3.146, 13.47], [-2.119, 0.0, 13.47], [-6.358, 0.0, 13.47], [-10.597, 0.0, 13.47], [-6.358, -1.573, 11.905], [-10.597, -1.573, 11.905], [-2.119, 1.573, 11.905], [-6.358, 1.573, 11.905], [-10.597, 1.573, 11.905], [-2.119, 4.72, 11.905], [0.0, 1.573, 11.549], [-4.239, 1.573, 11.549], [-8.478, 1.573, 11.549], [0.0, 4.72, 11.549], [-4.239, 4.72, 11.549], [-8.478, -1.573, 11.549], [-4.239, 3.146, 10.017], [-8.478, 3.146, 10.017], [0.0, 0.0, 10.017], [-4.239, 0.0, 10.017], [-8.478, 0.0, 10.017], [0.0, 3.146, 10.017], [-10.597, 3.146, 10.267], [-2.119, 0.0, 10.267], [-6.358, 0.0, 10.267], [-10.597, 0.0, 10.267], [-2.119, 3.146, 10.267], [-6.358, 3.146, 10.267], [-2.119, 1.573, 8.563], [-6.358, 1.573, 8.563], [-10.597, 1.573, 8.563], [-2.119, 4.72, 8.563], [-6.358, -1.573, 8.563], [-10.597, -1.573, 8.563], [-8.478, 1.573, 8.502], [0.0, 4.72, 8.502], [-4.239, 4.72, 8.502], [-8.478, -1.573, 8.502], [0.0, 1.573, 8.502], [-4.239, 1.573, 8.502], [0.0, 0.0, 7.163], [-4.239, 0.0, 7.163], [-8.478, 0.0, 7.163], [0.0, 3.146, 7.163], [-4.239, 3.146, 7.163], [-8.478, 3.146, 7.163], [-6.358, 0.0, 7.041], [-10.597, 0.0, 7.041], [-2.119, 3.146, 7.041], [-6.358, 3.146, 7.041], [-10.597, 3.146, 7.041], [-2.119, 0.0, 7.041]]}}], "notes_on_the_results": {"notes": ["in the slab's own method the sheet's conduction edge lies at +0.04 eV from the Fermi level, so with 0.1 eV of smearing electrons enter that band and hold the Fermi level there; the electron barrier uses HSE06's edge with its spin–orbit shift, which lies at +0.19 eV from that one", "the sheet is chemically bound, by over 1 J/m², so mixed states may lie in its gap, and the barriers only say where the free sheet's edges would lie"]}, "run_times": ["starting structure from the learned potential PET-MAD, 2 runs (93 to 105 atoms): 81 to 108 s each on 16 vCPUs (AMD EPYC, Intel Xeon).", "r²SCAN+rVV10 relaxation in our DFT code (93 atoms): 1,096 s on 16 vCPUs (AMD EPYC).", "r²SCAN+rVV10 single point in our DFT code, 2 runs (93 to 105 atoms): 101 to 407 s each on 60 vCPUs (AMD EPYC, Intel Xeon).", "r²SCAN+rVV10 single points on the whole and its two parts in our DFT code (93 atoms): 149 s on 16 vCPUs (AMD EPYC).", "r²SCAN+rVV10 relaxation in our DFT code (105 atoms): 948 s on 60 vCPUs (AMD EPYC).", "r²SCAN+rVV10 single points on the whole and its two parts in our DFT code (105 atoms): 117 s on 60 vCPUs (AMD EPYC)."]}